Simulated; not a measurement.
{"formula": "Co3SnO8", "space_group": "P6_3mc", "property": "electric field gradients and quadrupole couplings", "method": {"name": "r²SCAN+U (U = 2.3 eV on Co)", "program": "dft", "known_error": "In our tests on 74 crystals, none a known magnet or with a U, 83 quadrupole couplings lay typically 10% from the measured ones, but small ones can be far off, and in four salts with nearly degenerate d orbitals Fe's Mössbauer splittings were mostly 1.6 to 3 times too large."}, "notes": ["The gradients are for atoms at rest. Vzz is the tensor's principal value of largest size. A coupling is the size of eQVzz/h, for the isotope's tabulated quadrupole moment Q (Stone, IAEA, INDC(NDS)-0833, 2021). A site's number counts its element's sites in the structure's order.", "Spin–orbit coupling is left out, which can move the gradients at and beside Sn. In our tests it moved some heavy elements' by next to nothing, and Bi's in Bi₂Se₃ by over half.", "The gradients are those of the magnetic state, whose order, uneven filling of the orbitals or slight distortion can give a site a gradient or an asymmetry that the structure's symmetry forbids. Where it makes a site's atoms differ, the largest is given. An NQR line leaves out the hyperfine field of that order, which would split it.", "The remaining notes are on the crystal's structure and ground state.", "In our tests on oxides, the gap in r²SCAN with a U missed measured ones by 0.5 eV on average, and was about as often too wide as too narrow.", "r²SCAN+U can choose the wrong magnetic order, or give one to a crystal that really has none."], "caution": "The crystal's structure or ground state is in some doubt; see the notes after the results.", "structure": {"cell": {"a": 5.61, "c": 9.236}, "sites": [["Co", "6c", 0.1675, 0.8325, 0], ["Sn", "2b", "1/3", "2/3", 0.2785], ["O", "2a", 0, 0, 0.105], ["O", "2b", "1/3", "2/3", 0.8937], ["O", "6c", 0.1571, 0.8429, 0.3959], ["O", "6c", 0.4838, 0.5162, 0.1129]], "relaxed_in": "r²SCAN+U (U = 2.3 eV on Co)", "starting_structure": "a calculated one from the Alexandria database"}, "values": {"sites": {"Co": {"Vzz_1e21_V_per_m2": -18.5, "asymmetry": 0.01, "Vzz_axis": "towards a neighbouring O", "isotope": "59Co", "quadrupole_coupling_size_MHz": 188, "highest_NQR_line_MHz": 40.3}, "Sn": {"Vzz_1e21_V_per_m2": -7.03, "asymmetry": 0.0}, "O1": {"Vzz_1e21_V_per_m2": -4.4, "asymmetry": 0.0, "isotope": "17O", "quadrupole_coupling_size_MHz": 2.72, "highest_NQR_line_MHz": 0.816}, "O2": {"Vzz_1e21_V_per_m2": -3.33, "asymmetry": 0.0, "isotope": "17O", "quadrupole_coupling_size_MHz": 2.06, "highest_NQR_line_MHz": 0.618}, "O3": {"Vzz_1e21_V_per_m2": -10.0, "asymmetry": 0.33, "isotope": "17O", "quadrupole_coupling_size_MHz": 6.2, "highest_NQR_line_MHz": 1.82}, "O4": {"Vzz_1e21_V_per_m2": -7.89, "asymmetry": 0.2, "isotope": "17O", "quadrupole_coupling_size_MHz": 4.88, "highest_NQR_line_MHz": 1.45}}}, "ground_state": {"method": "r²SCAN+U", "program": "dft", "energy_above_hull_meV_per_atom": 187, "magnetic_order": "ferromagnetic", "kind_of_order_is_decided_in_this_method": false}, "notes_on_the_results": {"notes": ["Among the atoms of Co, Vzz lies along 6 different directions.", "By Löwdin's projections, Co's d orbitals hold 7.08 electrons, and dxy + dx²−y² − (dxz + dyz)/2 − dz² is −0.61, with z along the axis of Vzz. These counts move charge from anions to cations, so they compare only between sites with like neighbours, and to about 0.03 electron. A positive imbalance makes Vzz more positive, but uneven p orbitals, which aren't counted, often outweigh it.", "The remaining notes are on the crystal's structure and ground state.", "The magnetic order is undecided, since the lowest states are too close to rank with confidence.", "The electrons with a U may settle in several states, and this is the lowest that a search found in this cell."]}, "run_times": {"this_property": ["r²SCAN+U single point with electric field gradients (24 atoms, 192 k-points, spin-polarised): 57 s on 16 vCPUs (AMD EPYC).", "r²SCAN+U single point (24 atoms, 192 k-points, spin-polarised): 58 s on 16 vCPUs (AMD EPYC).", "Together these used 31 vCPU-minutes."]}}